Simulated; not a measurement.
{"formula": "RbMoF6", "space_group": "Immm", "property": "band gap", "method": {"name": "HSE06, without phonons or spin–orbit coupling", "program": "dft", "known_error": "In our one test on a magnet of a 4d or 5d metal HSE06's gap was about 2 eV wider than the measured one, and in 44 magnetic insulators of 3d metals it missed by 0.7 eV on average."}, "notes": ["An atomic sphere holds only a third to three quarters of a 4d or 5d ion's spin.", "Coordinates of k are in the reciprocal axes of the conventional cell.", "The remaining notes are on the crystal's structure and ground state.", "The gap in r²SCAN+U may be too narrow, but a U on Mo or W can also open a gap in a crystal that is really a metal.", "r²SCAN+U can choose the wrong magnetic order, or give one to a crystal that really has none.", "A U can give moments to a compound with one d electron that really has none, as it does the metal SrVO₃, and VO₂, whose ions really pair.", "With a U, an order of the d orbitals can distort a crystal far more than it really does."], "caution": "The crystal's structure or ground state is in some doubt; see the notes after the results.", "values": {"band_gap_eV": 2.23, "gap_type": "direct", "valence_top_at": "zone-boundary point k = (0, 0, 1)", "conduction_bottom_at": "zone-boundary point k = (0, 0, 1)", "least_direct_gap_eV": 2.23, "sizes_of_the_largest_moments_within_atomic_spheres_μB": {"Mo": 0.53}}, "structure": {"cell": {"a": 6.537, "b": 6.775, "c": 9.372}, "sites": [["Rb", "2a", 0, 0, 0], ["Mo", "2c", 0.5, 0.5, 0], ["F", "4i", 0, 0, 0.2964], ["F", "8n", 0.3016, 0.299, 0]], "relaxed_in": "r²SCAN+U (U = 2.7 eV on Mo)", "starting_structure": "a guess, made by putting other elements into another crystal's structure, and relaxing or resizing it with learned potentials"}, "ground_state": {"method": "r²SCAN+U", "program": "dft", "energy_above_hull_meV_per_atom": 33, "band_gap_eV": 1.69, "magnetic_order": "ferromagnetic", "kind_of_order_is_decided_in_this_method": false}, "notes_on_the_results": {"notes": ["Both edges belong to the majority spin.", "The conduction bands are as low at Γ, to within 0.01 eV.", "The remaining notes are on the crystal's structure and ground state.", "The crystal's relaxation began in space group Fm-3m with 8 atoms in the primitive cell, and didn't keep that symmetry.", "The crystal lies 33 meV per atom above another structure of this formula, one built by analogy with a form of RbCrF₆, in space group P-1.", "The magnetic order is undecided, since the lowest states are too close to rank with confidence."]}, "run_times": {"this_property": ["HSE06 single point with band energies (8 atoms, 45 k-points, bands at 5 k-points, spin-polarised): 15 s on 16 vCPUs (AMD EPYC)."]}}